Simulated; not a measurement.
{"formula": "LaNiZn3", "space_group": "Cmcm", "property": "Bader charges", "method": {"name": "r²SCAN, with Bader's analysis of the density", "program": "our DFT code", "known_error": "In our tests on over 100 crystals, our DFT code's and VASP's mean charges of an element differed by 0.01 e in the median, and by about 0.3 e at most, in perchlorates, where our DFT code's match a calculation with all the electrons."}, "notes": ["Sites are numbered by element in the order of the structure's list, and are given only where an element's atoms differ by 0.05 e or more.", "A Bader charge is not an oxidation state: in a salt it's usually smaller, and in an alloy it also counts how the atoms share the space.", "Our own script averages the atoms' charges, and gives any maximum of the density on a bond between two like atoms of a non-metal or metalloid to those atoms.", "Electrons between the atoms, as in an electride, count as an atom's unless the density has a maximum there."], "values": {"mean_charges_e": {"La": 1.45, "Ni": -0.73, "Zn": -0.24}, "charges_of_unlike_sites_e": {"Zn1": -0.34, "Zn2": -0.19}, "mean_basin_volumes_Å3": {"La": 22.4, "Ni": 17.6, "Zn": 16.9}}, "structure": {"cell": {"a": 6.527, "b": 10.015, "c": 5.554}, "sites": [["La", "4c", 0, 0.2404, 0.25], ["Ni", "4c", 0, 0.6453, 0.25], ["Zn", "4c", 0, 0.8886, 0.25], ["Zn", "8e", 0.2861, 0, 0]], "relaxed_in": "r²SCAN", "starting_structure": "a calculated one from the Alexandria database"}, "ground_state": {"method": "r²SCAN", "program": "our DFT code", "energy_above_hull_meV_per_atom": 50, "magnetic_order": "none"}, "run_times": {"this_property": ["Our DFT code, r²SCAN single point with Bader charges (10 atoms, 504 k-points): 42 s on 4 vCPUs (AMD EPYC)."]}}